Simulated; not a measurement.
{"formula": "NaF", "space_group": "Fm-3m", "property": "the elastic constants, and the bulk, shear and Young's moduli", "method": {"name": "small strains, starting from the crystal as relaxed in PBE", "program": "our DFT code", "run_in": "PBE", "as_run": ["Our DFT code strained the relaxed crystal, in PBE."], "in_general": "The cell is strained slightly along each independent direction, its atoms are relaxed, and the elastic constants are read from the stresses, in the ground state's own method and magnetic order. The moduli are Hill's means for a dense polycrystal at 0 K. They say how a perfect crystal gives at first, and nothing of when it yields or breaks. Our DFT code, VASP or ABINIT gives the forces and stresses, and our own scripts fit the constants to them. Outside our DFT code they also relax the atoms, and they correct VASP's stress for its cutoff."}, "notes": ["Our DFT code strained the relaxed crystal, in PBE."], "structure": {"cell": {"a": 4.701}, "sites": [["Na", "4a", 0, 0, 0], ["F", "4b", 0.5, 0.5, 0.5]], "relaxed_in": "PBE", "starting_structure": "a measured one from the Crystallography Open Database"}, "values": {"bulk_modulus_in_GPa": 45, "shear_modulus_in_GPa": 30, "Young's_modulus_in_GPa": 73}, "notes_on_the_results": {"notes": ["Elastic constants in GPa (atoms relaxed under strains of about 1%): C₁₁ = 90.3, C₁₂ = 22.1, C₄₄ = 26.8.", "A polycrystal, by Hill's mean: bulk modulus 44.8 GPa, shear modulus 29.5 GPa, Young's modulus 72.7 GPa, Poisson's ratio 0.23."]}, "run_times": {"this_calculation": ["Our DFT code, PBE relaxation in a fixed cell for the elastic constants, 2 runs (2 atoms, 9×9×9 k-mesh, 1 step): 1 s each on 4 vCPUs (Intel Xeon)."]}}